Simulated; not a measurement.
{"formula": "TbCoO3", "space_group": "Pnma", "property": "electronic permittivity and Born charges", "method": {"name": "HSE06 perturbation theory, with the ions held, on the structure from r²SCAN+U (U = 2.3 eV on Co)", "program": "our DFT code", "known_error": "In our tests of HSE06 on 19 crystals without moments, the electronic permittivity was typically 2% from the measured one, and at worst 35% too low, but no tested crystal had 4f in the core."}, "notes": ["The indices and the reflectance, at normal incidence, hold well below the gap and above the vibrations, and the polarisability is by Clausius and Mossotti's relation. A single permittivity is a mean over directions, and the single index and the reflectance follow from the mean electronic permittivity. The principal indices are listed lowest first, and the birefringence is their spread.", "Tensors have x along a and y in the plane of a and b, and a Born tensor is that of the atom at its site's listed position, with a row for each direction of the field. An element's sites are numbered in the structure's order.", "The structure's stability wasn't tested in HSE06.", "The remaining notes are on the crystal's structure and ground state.", "Tb is calculated as trivalent, with its 4f electrons held in the core, so their moment and levels are left out. Its PAW file is pslibrary's, regenerated with an added f projector that was set by agreement with VASP.", "Tb's filled 4f level can really lie above the anions' bands, and narrow the gap greatly.", "In a compound of low-spin Fe, Co or Ni without moments, the gap in r²SCAN+U can be too wide as well as too narrow."], "caution": "The crystal's structure or ground state is in some doubt; see the notes after the results.", "structure": {"cell": {"a": 5.398, "b": 7.393, "c": 5.161}, "sites": [["Tb", "4c", 0.0655, 0.25, 0.4832], ["Co", "4a", 0, 0, 0], ["O", "4c", 0.4773, 0.25, 0.5923], ["O", "8d", 0.202, 0.5472, 0.6979]], "relaxed_in": "r²SCAN+U (U = 2.3 eV on Co)", "starting_structure": "a measured one from the Crystallography Open Database"}, "values": {"electronic_permittivity": 5.68, "refractive_index": 2.38, "principal_refractive_indices": [2.364, 2.373, 2.411], "birefringence": 0.047, "reflectance_below_the_gap": 0.167, "electronic_polarisability_Å3_per_formula_unit": 7.49, "electronic_permittivity_tensor": [[5.81, 0, 0], [0, 5.59, 0], [0, 0, 5.63]], "born_charges_e": [{"site": "Tb", "mean": 3.94, "tensor": [[3.96, 0, 0.18], [0, 3.81, 0], [0.28, 0, 4.05]]}, {"site": "Co", "mean": 2.96, "tensor": [[3.17, -0.15, -0.46], [-0.33, 2.97, -0.57], [0.45, 0.65, 2.76]]}, {"site": "O1", "mean": -2.29, "tensor": [[-1.71, 0, -0.35], [0, -3.3, 0], [-0.29, 0, -1.87]]}, {"site": "O2", "mean": -2.31, "tensor": [[-2.71, 0.07, 0.79], [0.03, -1.74, -0.15], [0.77, -0.22, -2.47]]}]}, "ground_state": {"method": "r²SCAN+U", "program": "our DFT code", "energy_above_hull_meV_per_atom": 0, "magnetic_order_without_4f_moments": "none"}, "notes_on_the_results": {"notes": ["The field's first k-mesh was too coarse, so HSE06's response is from a finer one.", "The remaining notes are on the crystal's structure and ground state.", "Learned potentials relaxed some other structures of this formula and put them higher, and DFT didn't calculate them, so one may still be lower."]}, "run_times": {"this_property": ["Our DFT code, HSE06 single point (20 atoms, 24 k-points): 62 s on 16 vCPUs (AMD EPYC).", "Our DFT code, HSE06 DFPT permittivity and Born charges with their ground state (20 atoms, 24 k-points): 13 min on 16 vCPUs (AMD EPYC).", "Our DFT code, HSE06 DFPT permittivity and Born charges with their ground state (20 atoms, 96 k-points): 18 min on 32 vCPUs (Intel Xeon).", "Our DFT code, r²SCAN DFPT permittivity and Born charges with their ground state, 2 runs (20 atoms): 52 s (24 k-points) and 2.9 min (72 k-points, 288-point k-mesh for the field's response in a reduced basis) on 16 vCPUs (AMD EPYC).", "Together these used 14 vCPU-hours."]}}